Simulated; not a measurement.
{"formula": "NiRh4In5", "space_group": "P4/mmm", "property": "optical response and colour of a metal", "method": {"name": "r²SCAN", "program": "dft", "known_error": "In our tests on 21 metals, its reflectance near 633 nm missed the measured one by 4 percentage points in the median, but by 19 to 28 in copper, TiN and AuAl₂, and in an earlier test by 38 in VN."}, "notes": ["The spectrum is that of independent particles, without local fields or spin–orbit coupling. The free electrons' damping isn't calculated, but taken as 0.1 eV. The transitions between bands are smeared by 0.1 eV, and their lifetimes, which would smooth peaks and dips, are left out.", "A reflectance is a flat surface's at normal incidence, and the colour is that of its mirror reflection in daylight. They and ε are means over polarisations. The film is free-standing and has that mean ε, and the sunlight is AM1.5G. The sphere is far smaller than the wavelength, and a value for a range is a mean over photon energy.", "The lowest plasmon is taken as the first energy at which ε₁ rises through zero with an ε₂ under 2, or under 5 if that zero is sharp. The strongest peak of energy loss can lie far higher. Over 8 eV ε₁ often grazes zero, so the plasmon can be many eV wide, and another zero could have counted. Its energy hasn't been tested against measurement."], "values": {"unscreened_plasma_energy_of_free_electrons_eV": 4.53, "least_unscreened_plasma_energy_over_polarisations_eV": 4.47, "polarisation_of_plasmon_and_onset": "none, as they are those of the mean ε", "lowest_plasmon_eV": 12.26, "interband_onset_eV": null, "reflectance_percent": {"450 nm": 42, "550 nm": 47, "633 nm": 50, "650 nm": 50}, "permittivity_at_633_nm": {"ε1": -0.81, "ε2": 15}, "interband_ε2": {"0.5 eV": 63, "0.75 eV": 30, "1 eV": 22, "1.25 eV": 17, "1.5 eV": 15, "2 eV": 14, "3 eV": 9.9, "5 eV": 9.4}, "plasmonic_quality_−ε1/ε2_at_633_nm": 0.06, "colour_CIELAB": {"L*": 74, "a*": 1, "b*": 6, "C*": 6}, "sunlight_absorbed_by_an_opaque_piece_percent": 44, "daylight_through_a_10_nm_film_percent": 34, "width_of_hyperbolic_range_eV": 0.0, "absorption_of_a_small_sphere_in_water_um2_per_um3": {"400 to 700 nm": 20, "700 to 1350 nm": 7.7}, "mean_interband_ε2_from_800_to_2500_nm": 25}, "structure": {"cell": {"a": 3.162, "c": 16.193}, "sites": [["Ni", "1a", 0, 0, 0], ["Rh", "2g", 0, 0, 0.1967], ["Rh", "2g", 0, 0, 0.3991], ["In", "1d", 0.5, 0.5, 0.5], ["In", "2h", 0.5, 0.5, 0.0943], ["In", "2h", 0.5, 0.5, 0.2972]], "relaxed_in": "r²SCAN", "starting_structure": "a calculated one from the Alexandria database"}, "ground_state": {"method": "r²SCAN", "program": "dft", "energy_above_hull_meV_per_atom": 26, "magnetic_order": "none"}, "notes_on_the_results": {"notes": ["The free electrons' plasma energy is 4.53 eV (4.6 across c and 4.5 along c). The mean ε₁ first rises through zero at 2.42 eV, but with an ε₂ of 11 that is too damped to count as a plasmon. The lowest zero that is sharp, or has little loss, is the plasmon at 12.26 eV.", "Up to 8 eV, the mean ε₂ of the transitions between bands has a local peak of 10 at 6.2 eV. It is already over 1 at 0.3 eV, the lowest energy that is looked at, so no onset is given. A clear window, in which it stays under 1 just above the plasmon, is looked for only where the plasmon lies under 5 eV.", "At 633 nm, depending on the polarisation, it reflects 51% across c and 46% along c, a contrast of 5 points.", "Between 0.5 and 5 eV, a small sphere of it in water absorbs with its most prominent peak at 3.84 eV, where its cross-section for each volume is 36 μm² per μm³ and ε is 0.99 + 7.2i for the polarisation that absorbs most. The sphere's plasmon needs ε₁ near −3.5 and a small ε₂.", "From 2.29 eV to 2.53 eV, ε₁ is negative for one polarisation and positive for another, and that is the widest of several such stretches. But to count as hyperbolic it has to be larger in size than ε₂ in both, and no such range is 0.05 eV wide. Within that stretch it comes nearest at 2.46 eV, where ε is 0.83 + 11i across c and −0.86 + 10i along c."]}, "run_times": {"this_property": ["r²SCAN single point with independent-particle optics (10 atoms, 392 k-points, 151 bands, k·p interpolation between the k-points): 2.5 min on 4 vCPUs (AMD EPYC)."]}}